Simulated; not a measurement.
{"formula": "Zr2TaZn6", "space_group": "P6/mmm", "property": "plasma frequency and Fermi velocity", "method": {"name": "r²SCAN", "program": "The DFT code and BoltzTraP2 26.3.1", "known_error": "In our tests on 28 metals, its plasma frequencies missed the measured ones by 13% in the median and were mostly too high, most of all in the magnets Fe and FeSn, at 1.7 and 2.6 times the measured."}, "notes": ["BoltzTraP2 interpolated the bands from 132 irreducible k-points. The sums over the Fermi surface are at 300 K, without spin–orbit coupling. The plasma frequency is Drude's, unscreened. All electrons are taken to have one mean free path λ, which isn't calculated. Correlations that make electrons heavier are left out."], "values": {"plasma_frequency_eV": 3.49, "rms_fermi_velocity_1e5_m_per_s": 3.29, "resistivity_times_mean_free_path_1e-16_ohm_m2": 14.4, "lowest_plasma_frequency_eV": 2.98, "highest_plasma_frequency_eV": 4.32, "resistivity_times_mean_free_path_along_best_axis_1e-16_ohm_m2": 9.47, "resistivity_times_mean_free_path_along_worst_axis_1e-16_ohm_m2": 19.4}, "structure": {"cell": {"a": 7.385, "c": 3.097}, "sites": [["Zr", "2c", "1/3", "2/3", 0], ["Ta", "1a", 0, 0, 0], ["Zn", "6k", 0.3294, 0, 0.5]], "relaxed_in": "r²SCAN", "starting_structure": "a calculated one from the Alexandria database"}, "ground_state": {"method": "r²SCAN", "program": "dft", "energy_above_hull_meV_per_atom": 86, "magnetic_order": "none"}, "notes_on_the_results": {"notes": ["The plasma frequency is 2.98 eV in the ab plane and 4.32 along c, with a root mean square of 3.49. On their own k-mesh, these sums have 0.70 states per eV and atom at the Fermi level.", "The resistivity times λ is 19.4 × 10⁻¹⁶ Ω m² in the ab plane and 9.47 along c, with a harmonic mean of 14.4."]}, "run_times": {"this_property": ["r²SCAN single point with band energies, 2 runs (9 atoms, 351 k-points): 11 s (bands at 64 k-points) and 14 s (bands at 132 k-points) on 4 vCPUs (AMD EPYC).", "r²SCAN single point with band energies (9 atoms, 351 k-points, bands at 320 k-points): 11 s on 16 vCPUs (AMD EPYC).", "BoltzTraP2, band interpolation and Boltzmann transport, 2 runs (9 atoms): 4 s (6 bands, 64 irreducible k-points) and 5 s (8 bands, 132 irreducible k-points) on 4 vCPUs (AMD EPYC).", "Together these used 5.2 vCPU-minutes."]}}